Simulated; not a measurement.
{"formula": "La4RuAg", "space_group": "C2/c", "property": "Bader charges", "method": {"name": "r²SCAN, with Bader's analysis of the density", "program": "our DFT code", "known_error": "In our tests on over 100 crystals, our DFT code's and VASP's mean charges of an element differed by 0.01 e in the median, and by about 0.3 e at most, in perchlorates, where our DFT code's match a calculation with all the electrons."}, "notes": ["Sites are numbered by element in the order of the structure's list, and are given only where an element's atoms differ by 0.05 e or more.", "A Bader charge is not an oxidation state: in a salt it's usually smaller, and in an alloy it also counts how the atoms share the space.", "Our own script averages the atoms' charges, and gives any maximum of the density on a bond between two like atoms of a non-metal or metalloid to those atoms.", "Electrons between the atoms, as in an electride, count as an atom's unless the density has a maximum there."], "caution": "The crystal's structure or ground state is in some doubt; see the notes after the results.", "structure": {"cell": {"a": 9.378, "b": 14.822, "c": 7.052, "beta": 126.3}, "sites": [["La", "8f", 0.1599, 0.2169, 0.163], ["La", "8f", 0.2337, 0.0359, 0.7418], ["Ru", "4e", 0, 0.0982, 0.25], ["Ag", "4e", 0, 0.6215, 0.25]], "relaxed_in": "r²SCAN", "starting_structure": "a calculated one from the Alexandria database"}, "values": {"mean_charges_e": {"La": 0.94, "Ru": -2.03, "Ag": -1.73}, "charges_of_unlike_sites_e": {"La1": 0.83, "La2": 1.05}, "mean_basin_volumes_Å3": {"La": 31.0, "Ru": 34.3, "Ag": 39.2}}, "ground_state": {"method": "r²SCAN", "program": "our DFT code", "energy_above_hull_meV_per_atom": 80, "magnetic_order": "none"}, "notes_on_the_results": {"notes": ["The remaining notes are on the crystal's structure and ground state.", "Another structure of this formula, one from Alexandria in space group F-43m, lies 61 meV per atom below the crystal."]}, "run_times": {"this_property": ["Our DFT code, r²SCAN single point with Bader charges (12 atoms, 252 k-points): 38 s on 16 vCPUs (Intel Xeon)."]}}